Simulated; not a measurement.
{"series": "Knocking atoms off bare Si(100), with buckled dimers (p(2×2)), then modified (added F: 20 in the cell, or 16.9 per nm²), along the normal", "what_changes": "the kicked atoms", "about": "These values are gathered from the members' own records, and the series may have further members that aren't given here. A pair of members is compared in the methods that have both. The methods disagree on it if two put it in opposite orders, each by more than any stated margin, and it's otherwise too close to tell if one is within that margin. Signs are counted likewise. A percentage is null where the mean size is within the margin. Agreement between methods doesn't show that they're right.", "quantities": [{"quantity": "the least kick that takes it off, in eV", "methods_and_checks": ["Molecular dynamics in r²SCAN in VASP, on few k-points, with each threshold found to within 3%. Where surfaces are compared, each has one site, chosen for its few bonds to the host, and beside a foreign atom if any is. It needn't be the easiest site. A group's atoms all get the same velocity, and the threshold for a recoil of just one of them could be quite different. A sample was searched again in other functionals. Three thresholds in r²SCAN were checked against electron-beam damage. A threshold's largest part is the energy to free an atom, which was checked by 24 elements' cohesive energies, without zero-point or spin–orbit terms. In r²SCAN those are a mean of 0.36 eV (6%) off, and the differences between elements 0.51 eV (25%), of which 94% have the right sign. The three thresholds meet the marks that were set beforehand, but those differences miss theirs, of 20%, so a comparison between elemental solids is rough."], "members": [{"member": "F from atom 63, with 1 bond to Si", "note": "F₃Si leaves. Its own record lists doubts.", "r²SCAN": 4.32}, {"member": "Si from atom 62, with 4 bonds to F and Si", "note": "The search was stopped unfinished, for want of computing time. A kick of 12.22 eV took the Si off, as SiF₃. The threshold may be much lower."}, {"member": "SiF₃ from atom 62, with 1 bond to Si", "r²SCAN": 3.98}]}, {"quantity": "the frozen removal energy, in eV", "methods_and_checks": ["In VASP, on few k-points. The energy to take the kicked atoms far away with every atom frozen, theirs and the slab's, as single points on the r²SCAN structure. The slab and the free atoms are each neutral, and each the lowest that a few starting spins led to. The other methods start from r²SCAN's electronic states, and only rVV10 has long-range dispersion. Nothing relaxes, so it's more than a desorption energy. It can't be measured."], "members": [{"member": "F from atom 63, with 1 bond to Si", "note": "Its own record lists doubts.", "r²SCAN": 6.69, "r²SCAN+rVV10": 6.75, "PBEsol": 6.92, "RPBE": 6.21, "HSE06": 6.5}, {"member": "Si from atom 62, with 4 bonds to F and Si", "r²SCAN": 18.26, "r²SCAN+rVV10": 18.42, "PBEsol": 18.14, "RPBE": 16.46, "HSE06": 18.43}, {"member": "SiF₃ from atom 62, with 1 bond to Si", "r²SCAN": 2.94, "r²SCAN+rVV10": 3.26, "PBEsol": 2.88, "RPBE": 2.02, "HSE06": 2.7}], "agreement": {"margin": 0.1, "all methods": {"on_each_member's_sign": {"agree": 3, "disagree": 0}, "on_each_pair's_order": {"agree": 3, "disagree": 0}}, "r²SCAN+rVV10 against r²SCAN": {"on_each_member's_sign": {"agree": 3, "disagree": 0}, "on_each_pair's_order": {"agree": 3, "disagree": 0}, "mean_difference": 0.18, "mean_absolute_difference_as_percent_of_the_mean_size": 1.9, "mean_absolute_difference_in_changes_between_members_as_percent_of_their_mean_size": 1.7}, "PBEsol against r²SCAN": {"on_each_member's_sign": {"agree": 3, "disagree": 0}, "on_each_pair's_order": {"agree": 3, "disagree": 0}, "mean_difference": 0.0167, "mean_absolute_difference_as_percent_of_the_mean_size": 1.5, "mean_absolute_difference_in_changes_between_members_as_percent_of_their_mean_size": 2.3}, "RPBE against r²SCAN": {"on_each_member's_sign": {"agree": 3, "disagree": 0}, "on_each_pair's_order": {"agree": 3, "disagree": 0}, "mean_difference": -1.07, "mean_absolute_difference_as_percent_of_the_mean_size": 11.5, "mean_absolute_difference_in_changes_between_members_as_percent_of_their_mean_size": 8.6}, "HSE06 against r²SCAN": {"on_each_member's_sign": {"agree": 3, "disagree": 0}, "on_each_pair's_order": {"agree": 3, "disagree": 0}, "mean_difference": -0.0867, "mean_absolute_difference_as_percent_of_the_mean_size": 2.2, "mean_absolute_difference_in_changes_between_members_as_percent_of_their_mean_size": 2.7}}}]}